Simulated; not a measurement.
{"property": "core-level binding energies and their shifts (XPS)", "molecule": "AlCl", "molecule_name": "aluminium monochloride", "structure_from": "One conformer of a single free molecule, which r²SCAN+rVV10 in our DFT code relaxed from the learned potential OrbMol's. Some such vapours are largely dimers, and some of these compounds may never have been made.", "definition": "A binding energy is the energy that takes one electron out of that atom's core shell, with the other electrons relaxed and the nuclei held, as in the main line of an X-ray photoelectron spectrum (XPS). It counts from the vacuum level. A shift is this line less the other, so that a positive one is a higher binding energy. Its initial-state part is the change in the depth of the shell's Kohn–Sham level without a hole, and its final-state part is the rest, which is negative where the hole is better screened. Satellites, multiplets and vibrations are left out.", "method": "Plane-wave PAW DFT in VASP 6.6.1, in r²SCAN, HSE06, RPBE and PBEsol, all on that one structure, with a cutoff of 450 eV, real-space projectors, Gaussian smearing of 0.05 eV and a cube 13 Å wide, with the Coulomb kernel cut off. The PAW files are Al_GW and Cl_GW. Each energy is the difference of two self-consistent total energies, with and without the hole (ΔSCF). The hole is spherical and has no spin, and the rest of the core is frozen. The runs have no spin. The electron leaves the molecule. With a hole the bands' fillings are held, with few or no empty bands, so VASP's warnings of too few bands and of their order are expected. The energy is minimised until a step gains under 3 meV, or for at most 40 steps (twice, if those still gain over 30), in PBEsol from the ground state's orbitals, and then in each other functional from the last one's. That aims at the state which grows out of the ground state, though where the hole pulls an empty level down, electrons can drift into it. Charges are Bader's, from critic2, and count the hole's own. They're only a rough guide to a shift, since a hole makes its atom's basin swell, and the border between two atoms of one element moves easily.", "scale": "The calculation gives only differences, so each functional is made to match one measured line of each element, which no shift depends on: Al 2p3/2 at 72.7 eV from the Fermi level in aluminium (as given by Preobrajenski et al., 2021), with HSE06 made to match r²SCAN on AlCl3 gas instead; Cl 2p3/2 at 207.39 eV in HCl gas (as given by Beach, 1985). ", "known_errors": "Our lab check was on free molecules. r²SCAN missed 90 measured shifts between two gases or two atoms of one by 0.14 eV on average, or 7% of their mean size (HSE06 by 0.16 eV, RPBE by 0.21 eV and PBEsol by 0.17 eV), and by 0.8 at most, and had the right sign in 86 of the 86 of 0.2 eV or more. That met our own marks. It didn't cover all of this molecule's elements. The scale of Al is set in a metallic crystal, and carries over to other materials less well. On such scales r²SCAN's binding energies of gases were off from measurements by -0.1 to +0.1 eV for Sn, -1.2 to -0.3 eV for Ti, -1.1 to -0.3 eV for Cr, +0.3 to +0.4 eV for Fe and +0.2 to +0.9 eV for Co (at most 0.3%), and no other element was tested. A distance between such a line and another element's has that error too, and shifts between like compounds should be surer. On the molecules by which we chose the PAW files, r²SCAN's shifts differed on average from those of all-electron PySCF, whose whole core relaxes, by 0.15 eV for Al (6%; 6 molecules; 0.09 eV in the final-state part alone) and 0.09 eV for Cl (3%; 7 molecules; 0.03 eV in the final-state part alone). A line also depends on its structure: bonds 0.02 Å shorter moved one molecule's Hf 4f by 0.22 eV.", "second_code": "PySCF repeated the shifts on the same structures, also with a spherical hole that has no spin, but always in the line's own shell, and with the whole core relaxed. Its r²SCAN has all electrons, scalar relativity (X2C), and Dyall's triple-zeta basis, with its core functions on the hole's atom. That missed 84 of our check's measured shifts by 0.14 eV on average, or 7%, where VASP's r²SCAN missed them by 0.13. Its CCSD(T) correlates the valence of a Hartree–Fock state, in which our own script holds the hole as a fixed potential. It has no relativity, and def2-TZVP, which is uncontracted on the hole's atom. That missed 59 of our check's measured shifts by 0.07 eV on average, or 3%, where VASP's r²SCAN missed them by 0.10.", "lines": [{"line": "Al 2p3/2", "atom": "Al1", "which_is": "Al bonded to Cl", "atoms_like_it_with_itself": 1, "bond_lengths_ang": {"Cl": [2.14]}, "binding_energy_eV": {"r²SCAN": 81.91, "HSE06": 81.97, "RPBE": 81.82, "PBEsol": 81.95}, "shifts": [{"from": "free AlCl3's Al bonded to 3 Cl", "eV": {"r²SCAN": -0.73, "HSE06": -0.67, "RPBE": -0.57, "PBEsol": -0.46}, "initial-state_part_in_r²SCAN_eV": -1.41, "final-state_part_in_r²SCAN_eV": 0.68}], "that_shift_in_PySCF": {"eV": {"r²SCAN": -0.8, "CCSD(T)": -0.98}}, "in_r²SCAN": {"bader_charge_without_and_with_the_hole_e": [0.83, 1.45]}}, {"line": "Cl 2p3/2", "atom": "Cl2", "which_is": "Cl bonded to Al", "atoms_like_it_with_itself": 1, "bond_lengths_ang": {"Al": [2.14]}, "binding_energy_eV": {"r²SCAN": 205.45, "HSE06": 205.36, "RPBE": 205.39, "PBEsol": 205.47}, "shifts": [{"from": "free HCl's Cl bonded to H", "eV": {"r²SCAN": -1.94, "HSE06": -2.03, "RPBE": -2.0, "PBEsol": -1.92}, "initial-state_part_in_r²SCAN_eV": -0.76, "final-state_part_in_r²SCAN_eV": -1.18}], "that_shift_in_PySCF": {"eV": {"r²SCAN": -1.91, "CCSD(T)": -1.95}}, "in_r²SCAN": {"bader_charge_without_and_with_the_hole_e": [-0.83, -0.01]}}], "agreement_of_the_functionals": {"shifts_whose_sign_they_agree_on": 2, "shifts_whose_sign_they_disagree_on": 0, "their_mean_span": "0.19 eV, or 14% of the shifts' mean size"}, "structure": {"about": "In Å. The atoms with lines are numbered.", "atoms": ["Al1 0.00 0.00 0.00", "Cl2 -0.80 1.24 1.55"]}, "run_times": ["a molecule's ground state and core hole in PySCF, in r²SCAN, 2 runs (2 atoms): 18 to 22 s each on 16 vCPUs (AMD EPYC, Intel Xeon).", "a molecule's ground state and core hole in PySCF, in CCSD(T), 2 runs (2 atoms): 7 s each on 16 vCPUs (AMD EPYC)."]}